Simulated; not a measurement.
{"formula": "ScIr2O6", "space_group": "P-31m", "property": "magnetic ordering temperature, exchange couplings and magnons", "method": {"name": "r²SCAN linear response, with a classical Monte Carlo", "program": "The DFT code and UppASD 6.0.2"}, "notes": ["These values belong to the calculated collinear order, which may well not be the real one, and another order would have others.", "The spins are turned slightly, with all the electrons free to relax, and the energy is mapped on E = −Σ J e·e over pairs of unit vectors, so a positive J favours parallel spins.", "The Curie–Weiss temperature is much rougher than an ordering temperature, and can have the wrong sign where couplings compete.", "A coupling's neighbours are the number of such pairs that an atom of its first site has, on average.", "The values leave out spin–orbit coupling.", "The remaining notes are on the crystal's structure and ground state.", "Without a U, r²SCAN can turn an insulating oxide or halide with moments into a metal.", "The magnetic orders were compared without spin–orbit coupling, which is strong on Ir, and can change which is lowest.", "r²SCAN can give a metal moments that are too large, or that the real one lacks, and can choose the wrong order."], "caution": "Some of these results are doubtful; see the notes after them.", "values": {"neel_temperature_K": 216, "mean_field_temperature_K": 510, "curie_weiss_temperature_K": 404, "model_keeps_the_order": true, "magnon_bandwidth_meV": 457, "fastest_magnon_speed_km_per_s": 15, "slowest_magnon_speed_km_per_s": 11, "mean_spins_with_what_they_induce_μB": {"Ir": 1.37}, "chief_couplings": [{"pair": "Ir–Ir", "distance_Å": 2.93, "neighbours": 3, "spins": "parallel", "J_meV": 53.5}, {"pair": "Ir–Ir", "distance_Å": 5.08, "neighbours": 6, "spins": "parallel", "J_meV": -4.3}, {"pair": "Ir–Ir", "distance_Å": 5.42, "neighbours": 6, "spins": "opposed", "J_meV": -0.9}, {"pair": "Ir–Ir", "distance_Å": 5.87, "neighbours": 3, "spins": "parallel", "J_meV": -4.2}, {"pair": "Ir–Ir", "distance_Å": 6.83, "neighbours": 6, "spins": "opposed", "J_meV": -0.6}, {"pair": "Ir–Ir", "distance_Å": 6.83, "neighbours": 6, "spins": "opposed", "J_meV": -0.2}]}, "structure": {"cell": {"a": 5.08, "c": 4.562}, "sites": [["Sc", "1a", 0, 0, 0], ["Ir", "2d", "1/3", "2/3", 0.5], ["O", "6k", 0.3447, 0, 0.2642]], "relaxed_in": "r²SCAN", "starting_structure": "a calculated one from the Alexandria database"}, "ground_state": {"method": "r²SCAN", "program": "dft", "energy_above_hull_meV_per_atom": 110, "magnetic_order": "antiferromagnetic"}, "notes_on_the_results": {"notes": ["An oxide or a halide without a gap is often a false metal, whose couplings can be far from the real crystal's.", "In this calculation it is a metal. The moment on O (0.17 μB) counts as induced, and not as a spin. Induced moments are by Hirshfeld's partitioning.", "All of one atom's couplings add up to: Ir +132 meV. In such a sum each counts as positive where it favours this order. The model fades them out between 12 and 24 Å, and each sum is of the faded ones, though the chief couplings are given whole. In the model, parallel spins lie 14 meV per spin above this order, with the structure held.", "In the model this order is stable against every small turn, so no spiral, canting or other order lies lower.", "The magnons are from linear spin-wave theory without anisotropy. The higher magnons would be broadened by the electrons' spin flips.", "The response is on a k-mesh of 600 points, with a smearing of 0.1 eV.", "A metal's distant couplings converge slowly. In our test on 142 metals of up to 16 atoms, by the force theorem, a k-mesh 1.5 times as fine, with the couplings faded out by 36 Å, changed the mean-field temperature by a median 1%. It changed those stiffnesses and magnon speeds that we would give as values by a median 3%, and one in ten by over 14%, and it reversed the order's stability against small turns in 9 of the metals.", "The remaining notes are on the crystal's structure and ground state.", "The Ir ions lie on a symmetry axis and, by a rough count from the net moment, may have their d level partly filled. Uniform strains that split it led to no clearly lower state, but no run started from a Jahn–Teller distortion that alternates from ion to ion. So r²SCAN could have missed a gap that needs such a distortion, or an order of the orbitals or charges."]}, "run_times": {"this_property": ["r²SCAN single point (18 atoms, 75 k-points, spin-polarised, light settings): 12 s on 4 vCPUs (AMD EPYC).", "r²SCAN single point with exchange couplings (18 atoms, 600 k-points, spin-polarised): 8.6 min on 16 vCPUs (Intel Xeon).", "UppASD, classical Heisenberg Monte Carlo temperature scan with the model's ground state and spin waves (4 spins and 2,324 couplings per cell, supercells of some thousands of spins): 6.8 min on 2 vCPUs (AMD EPYC).", "Together these used 2.5 vCPU-hours."]}}